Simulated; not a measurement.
{"formula": "HoSF", "space_group": "P4/nmm", "property": "phonon spectrum", "method": {"name": "harmonic phonons by finite displacements in r²SCAN", "program": "Our DFT code for the forces and phonopy 4.13 for the interpolation, with our own scripts for the force constants and sums", "known_error": "In our tests of r²SCAN on insulators without moments, the highest optical frequency at Γ, without any longitudinal shift, was typically 1.3% from the measured one (91 crystals) and the entropy at 298 K 1.2% (62), with nine in ten within about 6 and 4%, but one soft polar mode was 30% too low."}, "notes": ["The force constants are from frozen waves at 12 distinct wavevectors, on a superlattice that is at least 13 Å across.", "The LO–TO splitting is from Born charges and ε∞ found by perturbation theory in our DFT code with r²SCAN.", "The optical frequencies at Γ are without the shift of the longitudinal modes.", "The sums over the modes are given whether or not the crystal survives to each temperature, and leave out anharmonicity and thermal expansion.", "The sums also lack the part of the 4f electrons that are held in the core.", "An instability between the calculated wavevectors could be missed, as could a weak one to a uniform strain.", "The Debye temperature is that of a Debye spectrum with the same mean frequency, and can lie far from the usual one, which rests on the sound waves.", "The dispersion's lines are in the reciprocal axes of the conventional cell, and run from Γ up to the wave that doubles the primitive cell. A point with * is interpolated, which is least sure for the lowest branches, and can make a real mode imaginary. At ζ = 0 the longitudinal modes have their shift for that direction.", "Our tests of these vibrations against measurement had no crystal with a partly filled 4f shell in the core.", "The remaining notes are on the crystal's structure and ground state.", "Ho is calculated as trivalent, with its 4f electrons held in the core, so their moment and levels are left out. Its PAW file is pslibrary's, regenerated with an added f projector that was set by agreement with VASP.", "The gap in r²SCAN is typically 20 to 30% too narrow, by our tests."], "caution": "The crystal's structure or ground state is in some doubt; see the notes after the results.", "values": {"has_imaginary_modes": false, "highest_frequency_cm-1": 435, "optical_frequencies_at_gamma_cm-1": [87, 87, 159, 197, 198, 198, 223, 223, 272, 272, 281, 294, 340, 340, 376], "highest_longitudinal_frequency_at_gamma_cm-1": 431, "frequencies_at_zone_boundary_cm-1": {"Z": [63, 63, 64, 64, 101, 124, 199, 199, 217, 217, 275, 275, 281, 289, 305, 340, 340, 435], "R": [91, 91, 96, 96, 164, 164, 203, 203, 239, 239, 270, 270, 289, 289, 334, 334, 348, 348], "M": [92, 92, 111, 111, 147, 147, 173, 173, 222, 222, 259, 259, 307, 307, 312, 312, 377, 377], "A": [93, 93, 115, 115, 147, 147, 173, 173, 244, 244, 244, 244, 273, 273, 327, 327, 380, 380], "X": [96, 96, 104, 104, 154, 154, 226, 226, 242, 242, 262, 262, 288, 288, 325, 325, 353, 353]}, "dispersion_cm-1": {"(ζ, 0, 0)": {"ζ = 0": [0, 0, 0, 87, 87, 159, 197, 198, 215, 223, 272, 272, 281, 294, 341, 341, 341, 376], "ζ = 1/8*": [32, 37, 57, 89, 100, 154, 199, 203, 217, 228, 270, 272, 281, 296, 337, 340, 341, 375], "ζ = 1/4": [61, 67, 93, 106, 126, 141, 206, 214, 222, 243, 264, 269, 276, 305, 326, 336, 341, 371], "ζ = 3/8*": [84, 87, 96, 123, 141, 147, 217, 227, 227, 254, 265, 265, 267, 309, 318, 331, 343, 364], "ζ = 1/2": [96, 96, 104, 104, 154, 154, 226, 226, 242, 242, 262, 262, 288, 288, 325, 325, 353, 353]}, "(ζ, ζ, 0)": {"ζ = 0": [0, 0, 0, 87, 87, 159, 197, 198, 215, 223, 272, 272, 281, 294, 341, 341, 341, 376], "ζ = 1/8*": [43, 44, 82, 99, 102, 149, 195, 201, 224, 232, 263, 278, 286, 297, 325, 339, 347, 373], "ζ = 1/4": [73, 78, 121, 123, 124, 139, 187, 215, 222, 244, 246, 274, 295, 298, 313, 339, 358, 361], "ζ = 3/8*": [86, 101, 102, 122, 139, 150, 179, 211, 221, 230, 240, 250, 304, 308, 311, 332, 365, 373], "ζ = 1/2": [92, 92, 111, 111, 147, 147, 173, 173, 222, 222, 259, 259, 307, 307, 312, 312, 377, 377]}, "(0, 0, ζ)": {"ζ = 0": [0, 0, 0, 87, 87, 159, 198, 198, 223, 223, 272, 272, 281, 294, 306, 341, 341, 431], "ζ = 1/8*": [18, 18, 30, 86, 86, 156, 198, 198, 222, 222, 272, 272, 281, 293, 306, 341, 341, 431], "ζ = 1/4*": [35, 35, 59, 81, 81, 148, 199, 199, 220, 220, 273, 273, 281, 291, 306, 340, 340, 433], "ζ = 3/8*": [50, 50, 74, 74, 86, 135, 199, 199, 218, 218, 274, 274, 281, 290, 305, 340, 340, 434], "ζ = 1/2": [63, 63, 64, 64, 101, 124, 199, 199, 217, 217, 275, 275, 281, 289, 305, 340, 340, 435]}}, "density_of_states": {"bin_width_cm-1": 25, "percent_of_modes": [0, 1, 2, 12, 8, 6, 4, 4, 10, 10, 9, 9, 6, 9, 8, 1, 0, 0]}, "mean_frequency_cm-1": 222, "mean_frequency_by_element_cm-1": {"Ho": 119, "S": 266, "F": 282}, "debye_temperature_of_the_mean_frequency_K": 427, "widest_gap_cm-1": 8, "branch_groups": [{"branches": 6, "range_cm-1": [0, 165], "kinetic_energy_percent": {"Ho": 93}}, {"branches": 12, "range_cm-1": [173, 435], "kinetic_energy_percent": {"F": 48, "S": 48}}], "zero_point_energy_meV_per_atom": 41.4, "vibrational_free_energy_meV_per_atom": {"50 K": 41, "100 K": 39, "200 K": 25, "298 K": 1, "600 K": -113, "1000 K": -323}, "vibrational_entropy_J_per_K_mol_atoms": {"50 K": 2.0, "100 K": 7.6, "200 K": 18.9, "298 K": 27.4, "600 K": 43.8, "1000 K": 56.3}, "isochoric_heat_capacity_J_per_K_mol_atoms": {"50 K": 4.6, "100 K": 12.1, "200 K": 19.8, "298 K": 22.4, "600 K": 24.3, "1000 K": 24.7}, "isochoric_specific_heat_at_298_K_J_per_g_K": 0.311, "mean_on_site_force_constant_N_per_m": {"Ho": 160, "S": 140, "F": 94}, "rms_displacement_along_one_axis_at_298_K_Å": {"Ho": 0.068, "S": 0.072, "F": 0.086}, "rms_displacement_along_one_axis_at_0_K_Å": {"Ho": 0.031, "S": 0.046, "F": 0.059}, "rms_displacement_by_axis_at_298_K_Å": {"Ho": {"c": 0.073, "perpendicular to c": 0.066}, "S": {"c": 0.073, "perpendicular to c": 0.071}, "F": {"c": 0.082, "perpendicular to c": 0.088}}}, "structure": {"origin_choice": 2, "cell": {"a": 3.743, "c": 6.776}, "sites": [["Ho", "2c", 0.25, 0.25, 0.226], ["S", "2c", 0.25, 0.25, 0.6453], ["F", "2a", 0.75, 0.25, 0]], "relaxed_in": "r²SCAN", "starting_structure": "a measured one from the Crystallography Open Database"}, "ground_state": {"method": "r²SCAN", "program": "our DFT code", "energy_above_hull_meV_per_atom": 0, "magnetic_order_without_4f_moments": "none"}, "notes_on_the_results": {"notes": ["The zone's boundary is listed only where a wave doubles the cell. The softest mode there has 87% of its kinetic energy on Ho, and moves the atoms mostly perpendicular to c. Ho moves furthest.", "The remaining notes are on the crystal's structure and ground state.", "Learned potentials relaxed some other structures of this formula and put them higher, and DFT didn't calculate them, so one may still be lower."]}, "run_times": {"this_property": ["Our DFT code, r²SCAN single point, 7 runs (6 atoms, 512 k-points): 10 to 29 s each on 4 vCPUs (AMD EPYC), summing to 2.8 min.", "Our DFT code, r²SCAN single point, 31 runs: from 13 s (12 atoms, 256 k-points) to 37 s (24 atoms, 128 k-points) on 16 vCPUs (AMD EPYC), summing to 13 min.", "Our DFT code, r²SCAN DFPT permittivity and Born charges with their ground state (6 atoms, 150 k-points, 600-point k-mesh for the field's response in a reduced basis, 1,568-point k-mesh for the sum of the electric susceptibility): 69 s on 4 vCPUs (AMD EPYC).", "phonopy, phonon spectrum and thermal properties from given force constants (6 atoms): 1 s on 4 vCPUs (Intel Xeon).", "phonopy, phonon density of states from given force constants (6 atoms): 2 s on 4 vCPUs (Intel Xeon).", "phonopy, phonon dispersion from given force constants (6 atoms): 2 s on 4 vCPUs (Intel Xeon).", "Together these used 3.7 vCPU-hours."]}}